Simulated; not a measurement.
{"what": "The passage of one Au atom through monolayer h-BN with a single B vacancy, at 4% biaxial tension.", "series": ["Metals through monolayer h-BN with a single B vacancy, at 4% biaxial tension (the metal changes)", "Au through monolayer h-BN with a single B vacancy, under biaxial tension (the strain changes)"], "method": "Plane-wave PAW DFT in our DFT code, with a smooth cutoff about 510 eV, Gaussian smearing of 0.01 eV, a dipole correction and a search for lower electronic states at each minimum and top. Structures, and every value that names no other method, are from r²SCAN+rVV10 on Γ alone, at its own lattice constant. The values of HSE06+rVV10, rev-vdW-DF2, RPBE are single points at those structures, and not their own minima or saddles. HSE06's rVV10 has our DFT code's own fitted damping. RPBE has no dispersion. The periodic cell is neutral, with one guest, and the sheet free-standing, with no substrate, metal film or field. Energies are static, with no zero-point or thermal terms, and with collinear spin and no spin–orbit coupling.", "search": "The learned potential PET-MAD-S 1.6 proposed the structures: it dropped the atom on up to ten spots of each face (or of one, where they're alike) and put it at 16 random places in the sheet, all within 2.3 Å of the defect's middle, and relaxed 5 ways through, of which 1 had its minima relaxed in DFT. The minima and tops given here were then relaxed in r²SCAN+rVV10, with every atom free and the cell fixed, the tops by a climbing elastic band. The atom was also dropped into the widest channel in r²SCAN+rVV10 itself. The path is the lowest over all those hops, which may be joined through copies by symmetry. Hops that looked far lower than the highest weren't climbed. No path was tried on which the atom stays behind in place of one of the sheet's, so a lower route may exist.", "lab_check": "The barriers are unchecked, as we found no measured one for a metal's passage through a known opening. Against related measurements, mostly on supported sheets or bulk crystals, r²SCAN+rVV10 missed two of our marks. Taking a top under the free atom's energy plus 0.3 eV as passable, it gave 4 of 5 reported outcomes (3 of them inferred with DFT's help), but not the only one that was blocked, Au at bilayer silica. For K on graphene it gave a binding 46% (0.46 eV) stronger, and a height just over 7% lower, than those on graphite, against marks of 25% and 7%. It met our marks on 6 bond lengths in graphene's holes (1.2% off on average; 4 are EXAFS fits of N-doped carbon powders) and on adatoms' sites and magnetism (5 of 6 right, but not Co's site).", "known_errors": "The search can miss a lower path or minimum. A second one, with other random starts and twice the effort, moved 5 of 58 random cases' barriers by over 0.1 eV: one down by 0.4 eV (53%), and four up by 8 to 14%. Another learned potential led DFT to a barrier over 0.1 eV lower in 2 of 27 (by 4 to 5%), and to such a deeper minimum in 1 of 28 (by 7% of its binding). Cells about twice as large moved 10 barriers by 0.05 eV on average (1.5% of their mean, but 45% of the smallest), and their binding energies by up to 7%, though the cases that depend most on the k-mesh weren't among them. In 4 cases VASP, on the same structures, differed by up to 0.02 eV in the barrier (at most 8%) and up to 0.13 eV in the binding energy (29% of that one).", "definitions": "A minimum counts if the guest has pulled none of the sheet's atoms from its place and lies within 3.1 Å of the defect's axis, or else only where no other was found. A landing is the lowest such one that an atom dropped from that side relaxed into, which can lie within the sheet, or at which the proposed paths stopped at over 0.5 Å from the middle on that side, if the way from there has the same top. A barrier is the path's top over that landing, so it leaves out the energy to get away again afterwards. The binding energy is the free atom's and the empty sheet's, less that of the deepest minimum that counts, which needn't lie on the path. A height is over the sheet's middle plane, as that lies about the atom. The solid metal is fcc Au.", "empty_sheet": {"cell": "N36B35", "unstrained_lattice_constant_A": 2.499, "faces_are_alike": true, "widest_straight_channel_radius_to_the_nuclei_A": 1.78, "buckling_A": 0.0, "cell_moment_muB": {"r²SCAN+rVV10": 1.0, "HSE06+rVV10": 1.0, "rev-vdW-DF2": 1.0, "RPBE": 1.0}, "highest_filled_and_lowest_empty_level_from_the_upper_vacuum_eV": {"r²SCAN+rVV10": [-6.18, -4.76], "HSE06+rVV10": [-6.73, -4.4]}, "about": "This is the lowest form that was found from starts near the plain cut. One whose atoms have hopped to other sites could be lower.", "largest_move_as_the_opening_relaxed_A": 0.3}, "free_atom_moment_muB": {"r²SCAN+rVV10": 1.0, "HSE06+rVV10": 1.0, "rev-vdW-DF2": 1.0, "RPBE": 1.0}, "outcome": "In r²SCAN+rVV10 the cell's moment is 2 μB at the upper landing and 0 at the top, so the barrier assumes that the spin changes freely on the way. In r²SCAN+rVV10 the opening holds the atom 3.6 eV more tightly than the perfect sheet does, so getting away costs more than passing.", "energies": {"barrier_from_above_eV": {"r²SCAN+rVV10": 0.64, "HSE06+rVV10": 0.61, "rev-vdW-DF2": 0.53, "RPBE": 0.63}, "binding_energy_eV": {"r²SCAN+rVV10": 4.26, "HSE06+rVV10": 4.16, "rev-vdW-DF2": 4.22, "RPBE": 3.15}, "top_over_the_free_atom_eV": {"r²SCAN+rVV10": -3.62, "HSE06+rVV10": -3.55, "rev-vdW-DF2": -3.69, "RPBE": -2.52}, "deepest_minimum_over_the_solid_metal_eV": {"r²SCAN+rVV10": -0.44}, "top_over_the_solid_metal_eV": {"r²SCAN+rVV10": 0.2}, "deepest_minimum_over_an_adatom_on_the_perfect_sheet_eV": {"r²SCAN+rVV10": -3.63, "HSE06+rVV10": -3.77, "rev-vdW-DF2": -3.78, "RPBE": -3.29}, "top_over_an_adatom_on_the_perfect_sheet_eV": {"r²SCAN+rVV10": -2.99, "HSE06+rVV10": -3.16, "rev-vdW-DF2": -3.25, "RPBE": -2.66}}, "agreement": {"barrier_from_above": "The 4 functionals span 0.11 eV (17% of r²SCAN+rVV10's value), and agree on the sign.", "binding_energy": "The 4 functionals span 1.11 eV (26% of r²SCAN+rVV10's value), and agree on the sign.", "top_over_the_free_atom": "The 4 functionals span 1.17 eV (32% of r²SCAN+rVV10's value), and agree on the sign."}, "rates": {"about": "log₁₀ of the passages a second of an atom at the upper landing, by Arrhenius's law with an assumed, and not calculated, attempt frequency of 10¹³ per second. It leaves out getting away on the far side, and the atom's leaving by easier ways.", "at_100_C": {"r²SCAN+rVV10": 4.4, "HSE06+rVV10": 4.8, "rev-vdW-DF2": 5.8, "RPBE": 4.5, "spread_in_decades": 1.5}, "at_400_C": {"r²SCAN+rVV10": 8.2, "HSE06+rVV10": 8.4, "rev-vdW-DF2": 9.0, "RPBE": 8.3, "spread_in_decades": 0.8}}, "landing_from_above": {"height_A": 1.04, "nearest_neighbours_A": {"N": [2.02, 2.02, 2.02]}, "guest_hirshfeld_moment_muB": 0.79, "guest_bader_charge_e": 0.73, "largest_move_of_a_sheet_atom_A": 0.25, "cell_moment_muB": {"r²SCAN+rVV10": 2.0, "HSE06+rVV10": 2.0, "rev-vdW-DF2": 2.0, "RPBE": 2.0}, "highest_filled_and_lowest_empty_level_from_the_upper_vacuum_eV": {"r²SCAN+rVV10": [-5.53, -4.08], "HSE06+rVV10": [-6.24, -3.81]}}, "top_of_the_path": {"height_A": -0.62, "nearest_neighbours_A": {"N": [1.94, 1.95, 1.97]}, "guest_hirshfeld_moment_muB": 0.0, "guest_bader_charge_e": 0.79, "largest_move_of_a_sheet_atom_A": 0.7, "cell_moment_muB": {"r²SCAN+rVV10": 0.0, "HSE06+rVV10": 0.0, "rev-vdW-DF2": 0.0, "RPBE": 0.0}, "highest_filled_and_lowest_empty_level_from_the_upper_vacuum_eV": {"r²SCAN+rVV10": [-5.33, -4.61], "HSE06+rVV10": [-6.02, -4.37]}, "energy_of_bending_the_sheet_alone_eV": 0.88}, "path": {"about": "From above to below, in r²SCAN+rVV10. Energies count from the landing from above, and the images' include the smearing's entropy.", "steps": [{"minimum_eV": 0.0, "height_A": 1.04, "nearest_neighbours_A": {"N": [2.02, 2.02, 2.02]}}, {"hop": "climbed", "top_eV": 0.64, "images_height_A": [1.04, 0.62, 0.02, -0.62, -1.04], "images_eV": [0.0, 0.64, 0.49, 0.64, 0.0], "images_cell_moment_muB": [2.0, 0.0, 0.0, 0.0, 2.0], "its_dips_relaxed": [{"minimum_eV": 0.49, "height_A": -0.01, "nearest_neighbours_A": {"N": [1.92, 1.92, 1.97]}}]}, {"minimum_eV": 0.0, "height_A": -1.04, "nearest_neighbours_A": {"N": [2.02, 2.02, 2.02]}}], "crosses_this_far_from_the_axis_A": 0.3, "higher_paths_tops_eV": [0.94]}, "structures": {"about": "Cartesian positions in Å, from r²SCAN+rVV10, of the guest and of 24 of the sheet's atoms about its way.", "cell": [[15.596, 0.0, 0.0], [-7.798, 13.507, 0.0], [0.0, 0.0, 14.0]], "empty": ["N 1.55 -0.91 0.00", "B -1.35 2.31 0.00", "N -0.01 1.80 0.00", "N -1.32 3.81 0.00", "B 1.33 -2.32 0.00", "N 2.64 -3.05 0.00", "B 2.66 0.01 0.00", "N 3.95 -0.76 0.00", "B 1.34 2.30 0.00", "N 2.62 1.51 0.00", "B 0.00 4.53 0.00", "N 1.31 3.80 0.00", "B 3.93 -2.27 0.00", "B 3.91 2.26 0.00", "N -3.95 -0.76 0.00", "B -3.92 -2.26 0.00", "N -2.63 -3.04 0.00", "B -2.66 0.02 0.00", "N -1.54 -0.89 0.00", "B -3.92 2.26 0.00", "N -2.62 1.52 0.00", "B 0.00 -4.52 0.00", "B -1.32 -2.31 0.00", "N 0.00 -3.03 0.00"], "landing_from_above": ["Au 0.00 0.00 1.16", "N 1.56 -0.90 0.25", "B -1.34 2.34 0.09", "N 0.00 1.80 0.24", "N -1.33 3.82 -0.01", "B 1.36 -2.33 0.09", "N 2.65 -3.06 -0.01", "B 2.70 -0.02 0.09", "N 3.97 -0.76 -0.01", "B 1.34 2.34 0.09", "N 2.62 1.51 0.07", "B 0.00 4.55 -0.02", "N 1.33 3.82 -0.01", "B 3.94 -2.27 -0.02", "B 3.91 2.26 0.01", "N -3.97 -0.76 -0.01", "B -3.94 -2.27 -0.02", "N -2.65 -3.06 -0.01", "B -2.70 -0.02 0.09", "N -1.56 -0.90 0.25", "B -3.91 2.26 0.01", "N -2.62 1.51 0.07", "B 0.00 -4.52 0.01", "B -1.36 -2.33 0.09", "N 0.00 -3.02 0.07"], "top_of_the_path": ["Au 0.12 0.06 -0.77", "N 1.56 -1.03 -0.06", "B -1.36 2.45 -0.25", "N -0.08 2.00 -0.67", "N -1.35 3.89 0.03", "B 1.39 -2.42 0.02", "N 2.68 -3.12 0.07", "B 2.67 -0.07 -0.05", "N 3.97 -0.79 0.03", "B 1.26 2.41 -0.26", "N 2.55 1.49 -0.14", "B -0.02 4.59 0.02", "N 1.30 3.86 -0.01", "B 3.94 -2.30 0.05", "B 3.87 2.24 -0.05", "N -3.93 -0.75 -0.02", "B -3.91 -2.26 0.01", "N -2.62 -3.05 0.02", "B -2.65 0.02 -0.11", "N -1.48 -0.89 -0.15", "B -3.91 2.27 -0.04", "N -2.61 1.54 -0.14", "B 0.00 -4.56 0.04", "B -1.32 -2.34 -0.03", "N 0.01 -3.07 0.01"]}, "run_times": ["relaxation with r²SCAN+rVV10 in our DFT code (2 atoms): 4 s on 8 vCPUs (AMD EPYC).", "starting structures, relaxed by the learned potential PET-MAD-S 1.6 (71 atoms): 55 s on 4 vCPUs (AMD EPYC).", "r²SCAN+rVV10 relaxations in our DFT code, with searches for lower electronic states, 18 runs (71 to 72 atoms): 64 to 261 s each on 16 vCPUs (AMD EPYC, AMD EPYC 9755, Intel Xeon).", "a search for resting places and paths, by the learned potential PET-MAD-S 1.6 (72 atoms): 264 s on 8 vCPUs (Intel Xeon).", "r²SCAN+rVV10 climbing elastic band in our DFT code, with a search for lower electronic states at its top, 2 runs (72 atoms): 1,071 to 1,135 s each on 16 vCPUs (AMD EPYC, Intel Xeon).", "single points in our DFT code, with searches for lower electronic states, by r²SCAN+rVV10, rev-vdW-DF2, RPBE, 4 runs (1 to 72 atoms): 49 to 485 s each on 16 vCPUs (AMD EPYC, Intel Xeon).", "HSE06+rVV10 single point in our DFT code, started from r²SCAN+rVV10's, with searches for lower electronic states, 2 runs (72 atoms): 26 to 27 s each on one H100.", "single points in our DFT code, with searches for lower electronic states, by r²SCAN+rVV10 (71 atoms): 50 s on 16 vCPUs (AMD EPYC).", "HSE06+rVV10 single point in our DFT code, started from r²SCAN+rVV10's, with searches for lower electronic states, 2 runs (1 to 71 atoms): 19 to 28 s each on one H200.", "r²SCAN+rVV10 relaxation of the solid metal in our DFT code (1 atoms): 14 s on 8 vCPUs (AMD EPYC)."]}